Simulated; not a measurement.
{"formula": "CsTlV2O6", "space_group": "C2/c", "property": "orbital make-up of the electronic states", "method": {"name": "r²SCAN, with Löwdin's projections of the states", "program": "our DFT code", "known_error": "In our tests on 61 crystals, our DFT code and VASP agreed within 0.05 eV on a centre and 1 point on a share nine times in ten, but another choice of orbitals often changes a share by 10 to 60% of itself, and typically moves a centre by 0.1 eV, or by 0.3 for an early metal's d and 0.7 for a metal's p."}, "notes": ["Our DFT code projects the states on free atoms' orbitals, made orthogonal by Löwdin's method, and our own script averages over energy, so counts and shares are approximate.", "A shell's centre is the mean energy of the middle 80% of its filled states, over all its element's atoms, and its marks are the means around their 10% and 90% points. Its count includes its share of the bonds, so a formally empty shell has one too.", "What a shell has below the lowest energy that is counted, as in the 2s bands of N, O and F, is left out, so its count can be short.", "Energies are from the valence-band top, and states are counted down to −12 eV, or −17 for Cs 5p and Tl 6s. A shell may have gaps between its marks, so its centre is a mean and needn't be a level. Weight in a distant band can pull a mark far out, and the centre too.", "The shares of the highest filled and the lowest empty state are means over any states that are degenerate with them. Those within 0.3 eV can differ, since a flatter band nearby can outweigh that state.", "The rest of the states lies in shells that aren't named, such as most elements' outer s, or in no orbital, as between the atoms. Most metals' empty p shells aren't projected on, so their neighbours' counts and shares take in part of that weight.", "The empty d shell of Cs isn't projected on, so the other atoms' shares take in part of that weight.", "These states are calculated without spin–orbit coupling, which would split Cs 5p and Tl 6p.", "The remaining notes are on the crystal's structure and ground state.", "In a chromate or an alkali metal's vanadate, the gap in r²SCAN can be too wide, as four were by 15 to 23% in our tests."], "values": {"filled_shells": {"Cs 5p": {"electrons_per_atom": 5.9, "centre_eV": -6.19, "lower_mark_eV": -6.2, "upper_mark_eV": -5.1}, "Tl 6s": {"electrons_per_atom": 1.8, "centre_eV": -2.38, "lower_mark_eV": -4.5, "upper_mark_eV": -0.1}, "Tl 6p": {"electrons_per_atom": 0.5, "centre_eV": -2.88, "lower_mark_eV": -5.3, "upper_mark_eV": -1.0}, "V 3d": {"electrons_per_atom": 3.0, "centre_eV": -3.17, "lower_mark_eV": -4.4, "upper_mark_eV": -1.7}, "O 2p": {"electrons_per_atom": 4.8, "centre_eV": -2.23, "lower_mark_eV": -4.1, "upper_mark_eV": -0.7}}, "shares_within_0.3_eV_of_the_valence_band_top_percent": {"O 2p": 64, "Tl 6s": 26, "V 3d": 5, "Tl 6p": 1, "the rest": 4}, "shares_within_0.3_eV_of_the_conduction_band_bottom_percent": {"V 3d": 72, "O 2p": 22, "Tl 6p": 2, "the rest": 4}, "shares_of_the_highest_filled_state_percent": {"O 2p": 60, "Tl 6s": 31, "V 3d": 4, "Tl 6p": 1, "the rest": 4}, "shares_of_the_lowest_empty_state_percent": {"V 3d": 73, "O 2p": 18, "Tl 6p": 5, "the rest": 4}}, "structure": {"cell": {"a": 11.178, "b": 11.945, "c": 5.754, "beta": 94.73}, "sites": [["Cs", "4e", 0, 0.1883, 0.25], ["Tl", "4e", 0, 0.6023, 0.25], ["V", "8f", 0.217, 0.0769, 0.7759], ["O", "8f", 0.1351, 0.4133, 0.2006], ["O", "8f", 0.1557, 0.2009, 0.7524], ["O", "8f", 0.1659, 0.0055, 0.0249]], "relaxed_in": "r²SCAN", "starting_structure": "a calculated one from the Alexandria database"}, "ground_state": {"method": "r²SCAN", "program": "our DFT code", "energy_above_hull_meV_per_atom": 6, "magnetic_order": "none"}, "notes_on_the_results": {"notes": ["The highest energy at which Cs 5p holds most of the states is −6.02 eV, and the next band begins 1.30 eV above that."]}, "run_times": {"this_property": ["Our DFT code, r²SCAN single point with density of states (20 atoms, 45 k-points, 490-point k-mesh for the density of states): 81 s on 16 vCPUs (Intel Xeon)."]}}